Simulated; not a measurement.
{"formula": "CaY2S4", "space_group": "Cmcm", "property": "elastic stiffness", "method": {"name": "r²SCAN, from the stresses under strains of about 1% with the atoms relaxed, at 0 K", "program": "dft", "known_error": "In our tests of r²SCAN on semiconductors and insulators without moments, the bulk modulus was typically 6% from the measured one (167 crystals), and the shear modulus 4%, mostly too high (57)."}, "notes": ["The constants are the independent ones, in Voigt's notation, with x along a and y in the plane of a and b.", "The first three moduli are a polycrystal's, as Hill's means of Reuss's and Voigt's bounds, and they give the sound speeds and the Debye temperature. The hydrostatic bulk modulus is a single crystal's, in the limit of zero pressure. The minimum conductivity is Cahill's estimate of what vibrations alone would carry in the same solid fully disordered, at high temperature, and isn't the crystal's.", "An elastically stable crystal can still have unstable vibrations.", "The remaining notes are on the crystal's structure and ground state.", "The gap in r²SCAN is typically 20 to 30% too narrow, by our tests."], "caution": "The crystal's structure or ground state is in some doubt; see the notes after the results.", "values": {"bulk_modulus_GPa": 68.7, "shear_modulus_GPa": 33.9, "young_modulus_GPa": 87.4, "poisson_ratio": 0.29, "elastically_stable": true, "elastic_constants_GPa": {"C11": 143, "C12": 40.3, "C13": 34.0, "C22": 115, "C23": 52.6, "C33": 108, "C44": 32.1, "C55": 19.8, "C66": 48.0}, "density_g_per_cm3": 3.45, "hydrostatic_bulk_modulus_GPa": 68.5, "bulk_modulus_bounds_GPa": [68.5, 68.9], "shear_modulus_bounds_GPa": [32.0, 35.9], "universal_anisotropy_index": 0.62, "bulk_over_shear_modulus": 2.02, "young_moduli_along_x_y_z_GPa": [126, 85.2, 82.2], "linear_compressibilities_along_x_y_z_per_TPa": [4.37, 4.58, 5.65], "longitudinal_sound_speed_km_per_s": 5.75, "transverse_sound_speed_km_per_s": 3.14, "mean_sound_speed_km_per_s": 3.5, "debye_temperature_K": 362, "minimum_lattice_thermal_conductivity_W_per_m_K": 0.81}, "measured": ["Measured on CaY2S4 (Yb3S4 type, Pnma): density 3.48 g/cm³ (low-temperature modification, X-ray)."], "structure": {"cell": {"a": 3.897, "b": 12.9, "c": 13.263}, "sites": [["Ca", "4c", 0, 0.1137, 0.25], ["Y", "8f", 0, 0.3662, 0.0715], ["S", "4a", 0, 0, 0], ["S", "4c", 0, 0.4611, 0.25], ["S", "8f", 0, 0.2727, 0.6177]], "relaxed_in": "r²SCAN", "starting_structure": "a calculated one from the Alexandria database"}, "ground_state": {"method": "r²SCAN", "program": "dft", "energy_above_hull_meV_per_atom": 15, "magnetic_order": "none"}, "notes_on_the_results": {"notes": ["The remaining notes are on the crystal's structure and ground state.", "The crystal lies 15 meV per atom above another structure of this formula, one from the Materials Project in space group Pnma."]}, "run_times": {"this_property": ["r²SCAN relaxation in a fixed cell for the elastic constants, 7 runs (14 atoms, 80 k-points): from 17 s to 27 s (both of those: 4 steps) on 16 vCPUs (Intel Xeon), summing to 2.5 min."]}}